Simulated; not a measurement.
{"formula": "Na2LaInI6", "space_group": "R3", "property": "electric field gradients and quadrupole couplings", "method": {"name": "r²SCAN+rVV10", "program": "dft", "known_error": "In our tests on 74 crystals, 83 quadrupole couplings of various elements lay typically 10% from the measured ones, and within 25% four times in five, though small ones can be far off."}, "notes": ["The gradients are for atoms at rest. Vzz is the tensor's principal value of largest size. A coupling is the size of eQVzz/h, for the isotope's tabulated quadrupole moment Q (Stone, IAEA, INDC(NDS)-0833, 2021). A site's number counts its element's sites in the structure's order.", "Spin–orbit coupling is left out, which can move the gradients at and beside In and I. In our tests it moved some heavy elements' by next to nothing, and Bi's in Bi₂Se₃ by over half.", "The remaining notes are on the crystal's structure and ground state.", "The gap of a halide in r²SCAN+rVV10 is typically 25 to 35% too narrow, by our tests.", "With spin–orbit coupling a gap in r²SCAN+rVV10 is usually too narrow, so it needn't be nearer the real one than the gap without."], "caution": "Some of these results are doubtful; see the notes after them.", "values": {"sites": {"Na1": {"Vzz_1e21_V_per_m2": 0.0}, "Na2": {"Vzz_1e21_V_per_m2": 0.0}, "La": {"Vzz_1e21_V_per_m2": 0.131, "asymmetry": 0.0, "isotope": "139La", "quadrupole_coupling_size_MHz": 0.652, "highest_NQR_line_MHz": 0.14}, "In": {"Vzz_1e21_V_per_m2": 1.27, "asymmetry": 0.0, "isotope": "115In", "quadrupole_coupling_size_MHz": 23.6, "highest_NQR_line_MHz": 3.94}, "I1": {"Vzz_1e21_V_per_m2": 10.3, "asymmetry": 0.93, "Vzz_axis": "towards a neighbouring La", "isotope": "127I", "quadrupole_coupling_size_MHz": 172, "highest_NQR_line_MHz": 45.9}, "I2": {"Vzz_1e21_V_per_m2": 9.56, "asymmetry": 0.85, "Vzz_axis": "at 77° to its shortest bond (to Na)", "isotope": "127I", "quadrupole_coupling_size_MHz": 159, "highest_NQR_line_MHz": 43.1}}}, "structure": {"cell": {"a": 8.058, "c": 22.131}, "sites": [["Na", "3a", 0, 0, 0], ["Na", "3a", 0, 0, 0.4893], ["La", "3a", 0, 0, 0.6768], ["In", "3a", 0, 0, 0.1887], ["I", "9b", 0.0078, 0.3413, 0.7504], ["I", "9b", 0.0096, 0.6258, 0.252]], "relaxed_in": "r²SCAN+rVV10", "starting_structure": "a calculated one from the Alexandria database"}, "ground_state": {"method": "r²SCAN+rVV10", "program": "dft", "energy_above_hull_meV_per_atom": 58, "magnetic_order": "none"}, "notes_on_the_results": {"notes": ["By Löwdin's projections, I1's p orbital along the axis of Vzz holds 1.73 electrons, and the two across it 1.86 each on average; I2's p orbital along the axis of Vzz holds 1.72 electrons, and the two across it 1.85 each on average. These counts move charge from anions to cations, so they compare only between sites with like neighbours, and to about 0.03 electron. In our tests an imbalance of under 0.2 electron followed the gradient poorly.", "At Na1 and Na2, Vzz is under 0.005 in size, and is counted as zero.", "Where the asymmetry is near 1, Vzz's sign and axis say little."]}, "run_times": {"this_property": ["r²SCAN+rVV10 single point with electric field gradients (10 atoms, 100 k-points): 45 s on 4 vCPUs (Intel Xeon).", "r²SCAN+rVV10 single point (10 atoms, 100 k-points): 54 s on 4 vCPUs (Intel Xeon).", "Together these used 6.6 vCPU-minutes."]}}